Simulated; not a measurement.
{"formula": "BaAlCr2O8", "space_group": "P1", "property": "Bader charges", "method": {"name": "r²SCAN+U (U = 1 eV on Cr), with Bader's analysis of the density", "program": "our DFT code", "known_error": "In our tests on over 100 crystals, our DFT code's and VASP's mean charges of an element differed by 0.01 e in the median, and by about 0.3 e at most, in perchlorates, where our DFT code's match a calculation with all the electrons."}, "notes": ["Sites are numbered by element in the order of the structure's list, and are given only where an element's atoms differ by 0.05 e or more.", "A Bader charge is not an oxidation state: in a salt it's usually smaller, and in an alloy it also counts how the atoms share the space.", "Our own script averages the atoms' charges, and gives any maximum of the density on a bond between two like atoms of a non-metal or metalloid to those atoms.", "The remaining notes are on the crystal's structure and ground state.", "r²SCAN+U can choose the wrong magnetic order, or give one to a crystal that really has none.", "With a U, an order of the d orbitals can distort a crystal far more than it really does."], "caution": "The crystal's structure or ground state is in some doubt; see the notes after the results.", "values": {"mean_charges_e": {"Ba": 1.68, "Al": 2.61, "Cr": 2.17, "O": -1.08}, "charges_of_unlike_sites_e": {"Cr1": 2.21, "Cr2": 2.13, "O1": -1.06, "O2": -1.06, "O3": -1.19, "O4": -0.89, "O5": -1.06, "O6": -1.01, "O7": -1.19, "O8": -1.18}, "mean_basin_volumes_Å3": {"Ba": 23.8, "Al": 3.2, "Cr": 7.4, "O": 15.7}}, "structure": {"cell": {"a": 5.177, "b": 5.182, "c": 7.228, "alpha": 90.24, "beta": 90.13, "gamma": 119.89}, "sites": [["Ba", "1a", 0, 0, 0], ["Al", "1a", 0.9991, 0.0029, 0.4806], ["Cr", "1a", 0.3327, 0.6722, 0.7155], ["Cr", "1a", 0.6694, 0.3367, 0.2637], ["O", "1a", 0.0913, 0.3316, 0.6455], ["O", "1a", 0.231, 0.9149, 0.6522], ["O", "1a", 0.3198, 0.2373, 0.3323], ["O", "1a", 0.3363, 0.6712, 0.9398], ["O", "1a", 0.6742, 0.7745, 0.6462], ["O", "1a", 0.6761, 0.3528, 0.0341], ["O", "1a", 0.756, 0.0744, 0.3266], ["O", "1a", 0.9305, 0.6801, 0.3366]], "relaxed_in": "r²SCAN+U (U = 1 eV on Cr)", "starting_structure": "a calculated one from the Alexandria database"}, "ground_state": {"method": "r²SCAN+U", "program": "our DFT code", "energy_above_hull_meV_per_atom": 81, "magnetic_order": "antiferromagnetic", "kind_of_order_is_decided_in_this_method": false}, "notes_on_the_results": {"notes": ["The remaining notes are on the crystal's structure and ground state.", "The crystal's relaxation began in space group P-3m1 with 12 atoms in the primitive cell, and didn't keep that symmetry.", "Against the structure on which the magnetic orders were first compared, the lowest one's relaxation strains the crystal by up to 2.9% and shifts atoms by up to 0.49 Å.", "In our tests on oxides of tetravalent or pentavalent Cr, so narrow a gap in r²SCAN with a U was typically a quarter of HSE06's. So it may be several times too narrow, though the only one that we could set against measurement was too wide."]}, "run_times": {"this_property": ["Our DFT code, r²SCAN+U single point with Bader charges (24 atoms, 288 k-points, spin-polarised): 6.4 min on 16 vCPUs (AMD EPYC)."]}}